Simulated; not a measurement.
{"formula": "NaSnVCl6", "space_group": "P-31c", "property": "electric field gradients and quadrupole couplings", "method": {"name": "r²SCAN+U+rVV10 (U = 1 eV on V)", "program": "dft", "known_error": "In our tests on 74 crystals, none a known magnet or with a U, 83 quadrupole couplings lay typically 10% from the measured ones, but small ones can be far off, and in four salts with nearly degenerate d orbitals Fe's Mössbauer splittings were mostly 1.6 to 3 times too large."}, "notes": ["The gradients are for atoms at rest. Vzz is the tensor's principal value of largest size. A coupling is the size of eQVzz/h, for the isotope's tabulated quadrupole moment Q (Stone, IAEA, INDC(NDS)-0833, 2021).", "Spin–orbit coupling is left out, which can move the gradients at and beside Sn. In our tests it moved some heavy elements' by next to nothing, and Bi's in Bi₂Se₃ by over half.", "The gradients are those of the magnetic state, whose order, uneven filling of the orbitals or slight distortion can give a site a gradient or an asymmetry that the structure's symmetry forbids. Where it makes a site's atoms differ, the largest is given. An NQR line leaves out the hyperfine field of that order, which would split it.", "The remaining notes are on the crystal's structure and ground state.", "In our tests on five chlorides and bromides, the gap in r²SCAN with a U was up to 1.5 eV too narrow.", "r²SCAN+U+rVV10 can choose the wrong magnetic order, or give one to a crystal that really has none."], "caution": "The crystal's structure or ground state is in some doubt; see the notes after the results.", "structure": {"cell": {"a": 6.662, "c": 11.666}, "sites": [["Na", "2c", "1/3", "2/3", 0.25], ["Sn", "2b", 0, 0, 0], ["V", "2d", "2/3", "1/3", 0.25], ["Cl", "12i", 0.0363, 0.3748, 0.6317]], "relaxed_in": "r²SCAN+U+rVV10 (U = 1 eV on V)", "starting_structure": "a calculated one from the Alexandria database"}, "values": {"sites": {"Na": {"Vzz_1e21_V_per_m2": 0.28, "asymmetry": 0.0, "isotope": "23Na", "quadrupole_coupling_size_MHz": 0.699, "highest_NQR_line_MHz": 0.35}, "Sn": {"Vzz_1e21_V_per_m2": 0.117, "asymmetry": 0.0}, "V": {"Vzz_1e21_V_per_m2": 7.29, "asymmetry": 0.0, "isotope": "51V", "quadrupole_coupling_size_MHz": 9.17, "highest_NQR_line_MHz": 1.96}, "Cl": {"Vzz_1e21_V_per_m2": 11.0, "asymmetry": 0.43, "Vzz_axis": "at 17° to its shortest bond (to V)", "isotope": "35Cl", "quadrupole_coupling_size_MHz": 21.6, "highest_NQR_line_MHz": 11.2}}}, "ground_state": {"method": "r²SCAN+U+rVV10", "program": "dft", "energy_above_hull_meV_per_atom": 55, "magnetic_order": "antiferromagnetic", "kind_of_order_is_decided_in_this_method": false}, "notes_on_the_results": {"notes": ["By Löwdin's projections, Cl's p orbital along the axis of Vzz holds 1.71 electrons, and the two across it 1.90 each on average. These counts move charge from anions to cations, so they compare only between sites with like neighbours, and to about 0.03 electron. In our tests an imbalance of under 0.2 electron followed the gradient poorly.", "The remaining notes are on the crystal's structure and ground state.", "The magnetic order is undecided, since the lowest states are too close to rank with confidence.", "The gap depends on the order: in r²SCAN+U+rVV10 and on the same k-points, another state, with a net moment of 2.0 μB per formula unit, has a gap that is 0.14 eV narrower.", "The electrons with a U may settle in several states, and this is the lowest that a search found in this cell."]}, "run_times": {"this_property": ["r²SCAN+U+rVV10 single point with electric field gradients (18 atoms, 144 k-points, spin-polarised): 59 s on 16 vCPUs (Intel Xeon).", "r²SCAN+U+rVV10 single point (18 atoms, 144 k-points, spin-polarised): 26 s on 16 vCPUs (AMD EPYC).", "Together these used 23 vCPU-minutes."]}}